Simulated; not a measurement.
{"formula": "Sc2Fe3Sn", "space_group": "P6_3/mmc", "property": "orbital make-up of the electronic states", "method": {"name": "r²SCAN, with Löwdin's projections of the states", "program": "our DFT code", "known_error": "In our tests on 61 crystals, our DFT code and VASP agreed within 0.05 eV on a centre and 1 point on a share nine times in ten, but another choice of orbitals often changes a share by 10 to 60% of itself, and typically moves a centre by 0.1 eV, or by 0.3 for an early metal's d and 0.7 for a metal's p."}, "notes": ["Our DFT code projects the states on free atoms' orbitals, made orthogonal by Löwdin's method, and our own script averages over energy, so counts and shares are approximate.", "A shell's centre is the mean energy of the middle 80% of its filled states, over all its element's atoms, and its marks are the means around their 10% and 90% points. Its count includes its share of the bonds, so a formally empty shell has one too.", "Energies are from the Fermi level, and states are counted down to −12 eV, or −17 for Sc 3d, Sn 5s and Sn 5p. A shell may have gaps between its marks, so its centre is a mean and needn't be a level. Weight in a distant band can pull a mark far out, and the centre too.", "Densities of states are of both spins, and are converged to about 5%, except beside narrow peaks and in dips. Those at the Fermi level are averaged over about 0.1 eV, so beside a steep edge they take in its tail.", "The rest of the states lies in shells that aren't named, such as most elements' outer s, or in no orbital, as between the atoms. Most metals' empty p shells aren't projected on, so their neighbours' counts and shares take in part of that weight.", "The d shell of Sc is wide enough to take in part of the neighbours' states, so its weight in the filled states and at the Fermi level can be too high.", "These states are calculated without spin–orbit coupling, which would split Sn 5p.", "The remaining notes are on the crystal's structure and ground state.", "r²SCAN puts the magnetic metals Cr, Fe and Co too low in energy beside many of their compounds, so one that has been made can seem unstable, most of all where that element is among its competing phases.", "r²SCAN can give a metal moments that are too large, or that the real one lacks, and can choose the wrong order."], "structure": {"cell": {"a": 5.181, "c": 8.512}, "sites": [["Sc", "4f", "1/3", "2/3", 0.0654], ["Fe", "6h", 0.8212, 0.6424, 0.25], ["Sn", "2a", 0, 0, 0]], "relaxed_in": "r²SCAN", "starting_structure": "a calculated one from the Alexandria database"}, "values": {"filled_shells": {"Sc 3d": {"electrons_per_atom": 1.9, "centre_eV": -1.68, "lower_mark_eV": -4.4, "upper_mark_eV": -0.5}, "Fe 3d": {"electrons_per_atom": 6.8, "centre_eV": -2.35, "lower_mark_eV": -3.9, "upper_mark_eV": -0.7}, "Sn 5s": {"electrons_per_atom": 1.4, "centre_eV": -8.33, "lower_mark_eV": -9.4, "upper_mark_eV": -3.6}, "Sn 5p": {"electrons_per_atom": 3.5, "centre_eV": -3.22, "lower_mark_eV": -5.4, "upper_mark_eV": -0.9}}, "states_at_the_fermi_level_per_eV_per_atom": 0.35, "mean_states_per_eV_per_atom_in_ranges_from_the_fermi_level": {"−1.5 to 0 eV": 1.09, "−0.3 to 0 eV": 0.41, "0 to 0.3 eV": 0.48, "0 to 1.5 eV": 0.75}, "shares_at_the_fermi_level_percent": {"Fe 3d": 56, "Sc 3d": 19, "Sn 5p": 6, "Sn 5s": 1, "the rest": 18}, "states_at_the_fermi_level_per_eV_per_atom_of_its_element": {"Sc 3d": 0.2, "Fe 3d": 0.4, "Sn 5s": 0.023, "Sn 5p": 0.12}}, "ground_state": {"method": "r²SCAN", "program": "our DFT code", "energy_above_hull_meV_per_atom": 93, "magnetic_order": "antiferromagnetic"}, "notes_on_the_results": {"notes": ["Within 1.5 eV of the Fermi level the density of states, per eV and atom and averaged over about 0.1 eV, is highest (1.88) at −0.70 eV. It stays above half of that from −1.53 to −0.48 eV, which reaches beyond those 1.5 eV. Within 1.5 eV of the Fermi level it is lowest (0.34) at −0.05 eV."]}, "run_times": {"this_property": ["Our DFT code, r²SCAN single point with density of states (12 atoms, 256 k-points, 1,800-point k-mesh for the density of states, spin-polarised): 66 s on 16 vCPUs (AMD EPYC)."]}}